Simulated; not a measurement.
{"formula": "YMg7Ag5", "space_group": "Imm2", "property": "electric field gradients and quadrupole couplings", "method": {"name": "r²SCAN", "program": "dft", "known_error": "In our tests on 74 crystals, 83 quadrupole couplings of various elements lay typically 10% from the measured ones, and within 25% four times in five, though small ones can be far off."}, "notes": ["The gradients are for atoms at rest. Vzz is the tensor's principal value of largest size. A coupling is the size of eQVzz/h, for the isotope's tabulated quadrupole moment Q (Stone, IAEA, INDC(NDS)-0833, 2021). A site's number counts its element's sites in the structure's order."], "caution": "Some of these results are doubtful; see the notes after them.", "structure": {"cell": {"a": 5.59, "b": 9.759, "c": 9.629}, "sites": [["Y", "2a", 0, 0, 0], ["Mg", "2a", 0, 0, 0.3362], ["Mg", "2a", 0, 0, 0.6503], ["Mg", "2b", 0, 0.5, 0.2733], ["Mg", "4d", 0, 0.2962, 0.4988], ["Mg", "4d", 0, 0.3452, 0.9831], ["Ag", "2b", 0, 0.5, 0.7084], ["Ag", "8e", 0.2481, 0.2542, 0.2433]], "relaxed_in": "r²SCAN", "starting_structure": "a calculated one from the Alexandria database"}, "values": {"sites": {"Y": {"Vzz_1e21_V_per_m2": 0.54, "asymmetry": 0.65}, "Mg1": {"Vzz_1e21_V_per_m2": 0.61, "asymmetry": 0.48, "Vzz_axis": "along c (along its bonds to Mg and Y)", "isotope": "25Mg", "quadrupole_coupling_size_MHz": 2.94, "highest_NQR_line_MHz": 0.846}, "Mg2": {"Vzz_1e21_V_per_m2": -0.66, "asymmetry": 0.57, "Vzz_axis": "along b", "isotope": "25Mg", "quadrupole_coupling_size_MHz": 3.16, "highest_NQR_line_MHz": 0.897}, "Mg3": {"Vzz_1e21_V_per_m2": 1.2, "asymmetry": 0.71, "Vzz_axis": "along c", "isotope": "25Mg", "quadrupole_coupling_size_MHz": 5.76, "highest_NQR_line_MHz": 1.6}, "Mg4": {"Vzz_1e21_V_per_m2": -0.91, "asymmetry": 0.85, "Vzz_axis": "at 34° to its shortest bond (to Ag)", "isotope": "25Mg", "quadrupole_coupling_size_MHz": 4.39, "highest_NQR_line_MHz": 1.19}, "Mg5": {"Vzz_1e21_V_per_m2": -0.51, "asymmetry": 0.16, "Vzz_axis": "at 40° to its shortest bond (to Ag)", "isotope": "25Mg", "quadrupole_coupling_size_MHz": 2.48, "highest_NQR_line_MHz": 0.739}, "Ag1": {"Vzz_1e21_V_per_m2": -4.65, "asymmetry": 0.8}, "Ag2": {"Vzz_1e21_V_per_m2": 6.03, "asymmetry": 0.48}}}, "ground_state": {"method": "r²SCAN", "program": "dft", "energy_above_hull_meV_per_atom": 36, "magnetic_order": "none"}, "notes_on_the_results": {"notes": ["At Mg1, a coarser mesh of k-points changes the gradient by 12%.", "At Mg2, a coarser mesh of k-points changes the gradient by 10%.", "At Mg4, a coarser mesh of k-points changes the gradient by 5%.", "At Mg5, a coarser mesh of k-points changes the gradient by 8%.", "At Y, Ag1 and Ag2, a coarser mesh of k-points may change the gradient by up to a quarter, or by 0.04 × 10²¹ V/m² where it is small.", "Where the asymmetry is near 1, Vzz's sign and axis say little."]}, "run_times": {"this_property": ["r²SCAN single point with electric field gradients, 2 runs (13 atoms): 14 s (375 k-points) and 54 s (768 k-points) on 16 vCPUs."]}}